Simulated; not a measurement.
{"formula": "BaPtZnGe2", "space_group": "I-4m2", "property": "optical response and colour of a metal", "method": {"name": "r²SCAN", "program": "dft", "known_error": "In our tests on 21 metals, its reflectance near 633 nm missed the measured one by 4 percentage points in the median, but by 19 to 28 in copper, TiN and AuAl₂, and in an earlier test by 38 in VN."}, "notes": ["The spectrum is that of independent particles, without local fields or spin–orbit coupling. The free electrons' damping isn't calculated, but taken as 0.1 eV. The transitions between bands are smeared by 0.1 eV, and their lifetimes, which would smooth peaks and dips, are left out.", "A reflectance is a flat surface's at normal incidence, and the colour is that of its mirror reflection in daylight. They and ε are means over polarisations. The film is free-standing and has that mean ε, and the sunlight is AM1.5G. The sphere is far smaller than the wavelength, and a value for a range is a mean over photon energy.", "The lowest plasmon is taken as the first energy at which ε₁ rises through zero with an ε₂ under 2, or under 5 if that zero is sharp. The strongest peak of energy loss can lie far higher. Over 8 eV ε₁ often grazes zero, so the plasmon can be many eV wide, and another zero could have counted. Its energy hasn't been tested against measurement."], "structure": {"cell": {"a": 4.412, "c": 11.049}, "sites": [["Ba", "2a", 0, 0, 0], ["Pt", "2c", 0, 0.5, 0.25], ["Zn", "2d", 0, 0.5, 0.75], ["Ge", "4e", 0, 0, 0.3675]], "relaxed_in": "r²SCAN", "starting_structure": "a calculated one from the Alexandria database"}, "values": {"unscreened_plasma_energy_of_free_electrons_eV": 4.52, "least_unscreened_plasma_energy_over_polarisations_eV": 4.1, "polarisation_of_plasmon_and_onset": "across c", "lowest_plasmon_eV": 12.52, "interband_onset_eV": null, "reflectance_percent": {"450 nm": 51, "550 nm": 54, "633 nm": 52, "650 nm": 51}, "permittivity_at_633_nm": {"ε1": 4.8, "ε2": 22}, "interband_ε2": {"0.5 eV": 48, "0.75 eV": 30, "1 eV": 14, "1.25 eV": 9.2, "1.5 eV": 10, "2 eV": 22, "3 eV": 12, "5 eV": 6.8}, "colour_CIELAB": {"L*": 78, "a*": -2, "b*": 2, "C*": 3}, "sunlight_absorbed_by_an_opaque_piece_percent": 46, "daylight_through_a_10_nm_film_percent": 23, "width_of_hyperbolic_range_eV": 0.0, "absorption_of_a_small_sphere_in_water_um2_per_um3": {"400 to 700 nm": 17, "700 to 1350 nm": 8.3}, "mean_interband_ε2_from_800_to_2500_nm": 20}, "ground_state": {"method": "r²SCAN", "program": "dft", "energy_above_hull_meV_per_atom": 81, "magnetic_order": "none"}, "notes_on_the_results": {"notes": ["The free electrons' plasma energy is 4.52 eV (4.7 across c and 4.1 along c). The plasmon is given for light polarised across c, where the crystal conducts best. That polarisation's ε₁ first rises through zero at 1.37 eV, but with an ε₂ of 8.5 that is too damped to count as a plasmon. The lowest zero that is sharp, or has little loss, is the plasmon at 12.52 eV.", "Up to 8 eV, the mean ε₂ of the transitions between bands has local peaks of 49 at 0.5 eV and 22 at 2.0 eV. For light polarised across c, the ε₂ of the transitions between bands is already over 1 at 0.3 eV, the lowest energy that is looked at, so no onset is given. A clear window, in which it stays under 1 just above the plasmon, is looked for only where the plasmon lies under 5 eV.", "At 633 nm, by axis, ε is 8.0 + 20i across c and −1.6 + 26i along c. Depending on the polarisation, it reflects 49% across c and 59% along c, a contrast of 10 points.", "Between 0.5 and 5 eV, a small sphere of it in water absorbs with its most prominent peak at 1.31 eV, where its cross-section for each volume is 14 μm² per μm³ and ε is −2.4 + 9.2i for the polarisation that absorbs most. By 5 eV that cross-section has risen further, to 64. The sphere's plasmon needs ε₁ near −3.5 and a small ε₂.", "From 3.79 eV to 4.50 eV, ε₁ is negative for one polarisation and positive for another, and that is the widest of several such stretches. But to count as hyperbolic it has to be larger in size than ε₂ in both, and no such range is 0.05 eV wide. Within that stretch it comes nearest at 4.00 eV, where ε is −1.8 + 9.1i across c and 4.0 + 7.3i along c."]}, "run_times": {"this_property": ["r²SCAN single point with independent-particle optics (5 atoms, 576 k-points, 77 bands, k·p interpolation between the k-points): 67 s on 4 vCPUs (AMD EPYC)."]}}